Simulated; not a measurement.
{"film": "amorphous Ga–Zn oxide (Ga:Zn = 2:1)", "defect": "an added O₂ molecule", "method": "Plane-wave PAW DFT in our DFT code, at the one k-point (¼, ¼, ¼) and at the film's own fixed lattice. r²SCAN found the structures, with the middle of a smooth cutoff at 330 eV in the searches and then at 540 eV. HSE06, DD-PBE0 and HISS are single points at those structures, at 510 eV. DD-PBE0 has 1/ε∞ = 0.313 of exact exchange, by the film's calculated ε∞, and HISS is a double range-separated hybrid. An even number of electrons was relaxed without spin, and then tested for a lower magnetic state in r²SCAN, but not in the hybrids. \"HSE06, relaxed\" is no single point, but has each structure converged again in HSE06. At each charge DFT relaxed starting structures about the site. Where a first round of those gave a form of the wanted sort, with an even number of electrons, a learned potential proposed more. The lowest form of that sort was taken, which needn't be the lowest in the cell. Where hops were searched, it then settled, step by step, into any lower minimum that it reaches with its charge kept, either over less than 0.2 eV or, if that minimum is no hop away, by a way no higher than its lowest hop. The film wasn't annealed about it. The two added O stay bonded: as a molecule at 0, a superoxide at −1 and a peroxide at −2. Unlike other even forms, the molecule was relaxed with spin, as a triplet, and has to keep at least 1.4 of its spin of 2 on its own atoms. Two separate added O may lie lower, and so may the charge −4, as two oxide ions. The first starts lay within about 3.5 Å of the chosen O, and were followed wherever they relaxed to. No dispersion correction was added, which would lower a molecule's energy in the film. Its turning and rattling are treated as harmonic vibrations, which is crude in a wide void. A formation energy has the Fermi level at the same method's conduction edge, counts O from ½O₂ at rest, and has Kumagai and Oba's correction for a charge's images. A level (q/q′) is the Fermi level at which those charges' lowest forms tie. Unless they say otherwise, levels are counted from the same method's conduction edge in the perfect cell, with its atoms at rest, so a positive one is in the band. The valence edge is that cell's highest filled level, and a level under it means that the holes would rather be in the band. Two charges' forms may lie at different places, and what is calculated from both then includes the energy of that move. A site that has no such form, as one that traps nothing, has no value. Two sites that lead to one form count once. Each quantity is over the sites that have it in all the methods shown, if there are at least four, and a method that lacks over a fifth of its sites isn't shown. Any groups are by the metals about the defect's anion, or for a level or a filling about the O that was taken out.", "film's_making": "The film is modelled by 8 cubic, periodic and stoichiometric cells of 168 atoms, with no surface and no hydrogen of their own. A learned potential cooled each from a melt, at 10 K/ps from 1,900 to 700 K, at no pressure. r²SCAN relaxed the cells to zero pressure, though a cube keeps a shear stress of about 1 GPa, and aged them: it put a vacancy (neutral, and +2) or a proton at each O, or a hydride beside each metal atom, relaxed, undid that and relaxed again, and kept any form that was over 0.04 eV lower with no O–O or metal–metal bond. A wider search can still find lower ones. A sputtered or ALD film isn't made so, and its structure may differ.", "known_errors": {"levels": "At 30 sites of ten such defects in three compositions, r²SCAN's search was repeated with up to twice the starts and other random shakes. Of their 55 forms, 51 kept their energy within 0.05 eV. The other four differed by 0.3 to 0.5 eV (20 to 35% of r²SCAN's mean gap), two each way, so a search can miss a lower form. In cells four times as large, relaxed again in r²SCAN at the lower cutoff and with no new search, 55 formation energies moved by 0.13 eV, and 39 levels by 0.12 (root mean squares; both about 9% of that gap). Those of charged added O, of two holes and of two trapped electrons moved by up to 0.5. At the same structures, 16 r²SCAN levels differed in VASP by 0.04 eV, and 47 formation energies by 0.08 (root mean squares; 3 and 6% of that gap). From each method's conduction edge, 27 two-electron levels of added O, and of N, F or Cl in an O's place, lay on average 0.60 eV higher in r²SCAN than in the RPA with G₀W₀'s edge, and 0.42 higher in HSE06 (20 and 14% of G₀W₀'s gap). DD-PBE0's and HISS's differed from the RPA's by 2 and 4% of it (root mean squares)."}, "lab_check": {"levels": "No energy or level of this defect in an amorphous film was compared with a measurement, so those and their trends with composition are unchecked. We found no sound measured energy of a peroxide of In, Ga or Zn. In crystals, the enthalpies of making Li₂O₂, SrO₂ and BaO₂ from their metals' oxides and O₂ were compared with measured ones, at 298 K and with r²SCAN's harmonic modes. HSE06's were too high by 0.29 eV for each added O (a root mean square; 49% of their size), which misses our bar of 0.2 eV, DD-PBE0's by 49%, HISS's by 41% and r²SCAN's by 27%. HSE06's changes between metals were off by 17% of the measured changes, within our bar of 50%. HSE06's gap of amorphous InGaZnO₄ is 21% under measured ones, and DD-PBE0's and HISS's are 8 to 9% over."}, "density_g/cm³": 5.08, "sites": "8 in 8 cells, each an O that was chosen beside its cell's widest void", "of_which_had_their_hops_searched,_and_so_could_settle_lower": 8, "mean_gap_eV": {"r²SCAN": 1.87, "HSE06": 3.1, "DD-PBE0": 4.44, "HISS": 4.05, "HSE06, relaxed": 3.13}, "sites_with_a_form_from_r²SCAN's_search,_by_charge": {"0": 8, "−1": 8, "−2": 8}, "sites_with_both_even_charges,_by_the_stablest_at_the_conduction_edge": {"r²SCAN": {"−2": 8}, "HSE06": {"−2": 8}, "DD-PBE0": {"−2": 8}, "HISS": {"−2": 8}, "HSE06, relaxed": {"−2": 8}}, "the level (0/−2) from the conduction edge, in eV": {"sites": 8, "mean": {"r²SCAN": -0.67, "HSE06": -0.93, "DD-PBE0": -1.48, "HISS": -1.34, "HSE06, relaxed": -0.95}, "standard_deviation": {"r²SCAN": 0.3, "HSE06": 0.32, "DD-PBE0": 0.32, "HISS": 0.33, "HSE06, relaxed": 0.32}, "least": {"r²SCAN": -1.25, "HSE06": -1.54, "DD-PBE0": -2.09, "HISS": -1.95, "HSE06, relaxed": -1.56}, "most": {"r²SCAN": -0.38, "HSE06": -0.61, "DD-PBE0": -1.17, "HISS": -1.01, "HSE06, relaxed": -0.63}}, "the level (0/−1) from the conduction edge, in eV": {"sites": 8, "mean": {"r²SCAN": -0.72, "HSE06": -1.0, "DD-PBE0": -1.55, "HISS": -1.42, "HSE06, relaxed": -1.01}, "standard_deviation": {"r²SCAN": 0.39, "HSE06": 0.46, "DD-PBE0": 0.48, "HISS": 0.51, "HSE06, relaxed": 0.44}, "least": {"r²SCAN": -1.34, "HSE06": -1.66, "DD-PBE0": -2.2, "HISS": -2.12, "HSE06, relaxed": -1.67}, "most": {"r²SCAN": -0.23, "HSE06": -0.4, "DD-PBE0": -0.86, "HISS": -0.58, "HSE06, relaxed": -0.43}}, "the level (−1/−2) from the conduction edge, in eV": {"sites": 8, "mean": {"r²SCAN": -0.63, "HSE06": -0.85, "DD-PBE0": -1.41, "HISS": -1.26, "HSE06, relaxed": -0.88}, "standard_deviation": {"r²SCAN": 0.3, "HSE06": 0.32, "DD-PBE0": 0.34, "HISS": 0.37, "HSE06, relaxed": 0.32}, "least": {"r²SCAN": -1.16, "HSE06": -1.43, "DD-PBE0": -1.98, "HISS": -1.86, "HSE06, relaxed": -1.45}, "most": {"r²SCAN": -0.27, "HSE06": -0.45, "DD-PBE0": -0.96, "HISS": -0.78, "HSE06, relaxed": -0.48}}, "the correlation energy U, which is the second electron's level less the first's, in eV": {"sites": 8, "mean": {"r²SCAN": 0.08, "HSE06": 0.15, "DD-PBE0": 0.14, "HISS": 0.15, "HSE06, relaxed": 0.13}, "standard_deviation": {"r²SCAN": 0.37, "HSE06": 0.46, "DD-PBE0": 0.51, "HISS": 0.61, "HSE06, relaxed": 0.45}, "least": {"r²SCAN": -0.43, "HSE06": -0.51, "DD-PBE0": -0.7, "HISS": -1.02, "HSE06, relaxed": -0.51}, "most": {"r²SCAN": 0.64, "HSE06": 0.85, "DD-PBE0": 0.9, "HISS": 0.96, "HSE06, relaxed": 0.79}}, "the formation energy at charge 0, in eV": {"sites": 8, "mean": {"r²SCAN": 0.31, "HSE06": 0.72, "DD-PBE0": 0.7, "HISS": 0.66, "HSE06, relaxed": 0.71}, "standard_deviation": {"r²SCAN": 0.27, "HSE06": 0.35, "DD-PBE0": 0.36, "HISS": 0.39, "HSE06, relaxed": 0.34}, "least": {"r²SCAN": -0.09, "HSE06": 0.2, "DD-PBE0": 0.19, "HISS": 0.15, "HSE06, relaxed": 0.2}, "most": {"r²SCAN": 0.74, "HSE06": 1.19, "DD-PBE0": 1.18, "HISS": 1.25, "HSE06, relaxed": 1.18}}, "the formation energy at charge −1, in eV": {"sites": 8, "mean": {"r²SCAN": -0.41, "HSE06": -0.28, "DD-PBE0": -0.85, "HISS": -0.75, "HSE06, relaxed": -0.31}, "standard_deviation": {"r²SCAN": 0.31, "HSE06": 0.32, "DD-PBE0": 0.32, "HISS": 0.3, "HSE06, relaxed": 0.33}, "least": {"r²SCAN": -0.94, "HSE06": -0.81, "DD-PBE0": -1.37, "HISS": -1.2, "HSE06, relaxed": -0.84}, "most": {"r²SCAN": -0.12, "HSE06": 0.06, "DD-PBE0": -0.46, "HISS": -0.27, "HSE06, relaxed": 0.06}}, "the formation energy at charge −2, in eV": {"sites": 8, "mean": {"r²SCAN": -1.04, "HSE06": -1.13, "DD-PBE0": -2.26, "HISS": -2.01, "HSE06, relaxed": -1.19}, "standard_deviation": {"r²SCAN": 0.48, "HSE06": 0.49, "DD-PBE0": 0.49, "HISS": 0.47, "HSE06, relaxed": 0.5}, "least": {"r²SCAN": -2.1, "HSE06": -2.23, "DD-PBE0": -3.35, "HISS": -3.06, "HSE06, relaxed": -2.28}, "most": {"r²SCAN": -0.63, "HSE06": -0.65, "DD-PBE0": -1.74, "HISS": -1.49, "HSE06, relaxed": -0.71}}}